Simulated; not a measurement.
{"formula": "Ca2AlCrO5", "space_group": "Ima2", "property": "orbital make-up of the electronic states", "method": {"name": "r²SCAN+U (U = 1 eV on Cr), with Löwdin's projections of the states", "program": "our DFT code", "known_error": "In our tests on eleven compounds of Cr to Ni, VASP's U, which acts on other orbitals than our DFT code's, gave the d states 1 to 9 points more of the valence edge, in one made the lowest empty state another band's, and moved the d states' centre up by up to 0.4 eV and the anion's p down by up to 0.6 in the five where those were compared, while another choice of orbitals often changes a share by 10 to 60% of itself."}, "notes": ["Our DFT code projects the states on free atoms' orbitals, made orthogonal by Löwdin's method, and our own script averages over energy, so counts and shares are approximate.", "A shell's centre is the mean energy of the middle 80% of its filled states, over all its element's atoms, and its marks are the means around their 10% and 90% points. Its count includes its share of the bonds, so a formally empty shell has one too.", "What a shell has below the lowest energy that is counted, as in the 2s bands of N, O and F, is left out, so its count can be short.", "Energies are from the valence-band top, and states are counted down to −12 eV. A shell may have gaps between its marks, so its centre is a mean and needn't be a level. Weight in a distant band can pull a mark far out, and the centre too.", "The U lowers the filled states of the shell that it acts on and raises the empty ones, so these figures depend on its size.", "The shares of the highest filled and the lowest empty state are means over any states that are degenerate with them. Those within 0.3 eV can differ, since a flatter band nearby can outweigh that state.", "The rest of the states lies in shells that aren't named, such as most elements' outer s, or in no orbital, as between the atoms. Most metals' empty p shells aren't projected on, so their neighbours' counts and shares take in part of that weight.", "The empty d shell of Ca is projected on for the shares, and not for the counts.", "The d shell of Ca is wide enough to take in part of the neighbours' states, so its weight in the filled states can be too high.", "The remaining notes are on the crystal's structure and ground state.", "In our tests on oxides, the gap in r²SCAN with a U missed measured ones by 0.5 eV on average, and was about as often too wide as too narrow.", "r²SCAN+U can choose the wrong magnetic order, or give one to a crystal that really has none."], "values": {"filled_shells": {"Al 3p": {"electrons_per_atom": 0.7, "centre_eV": -4.83, "lower_mark_eV": -6.1, "upper_mark_eV": -2.9}, "Cr 3d": {"electrons_per_atom": 4.1, "centre_eV": -2.58, "lower_mark_eV": -5.1, "upper_mark_eV": -0.4}, "O 2p": {"electrons_per_atom": 5.2, "centre_eV": -3.58, "lower_mark_eV": -5.5, "upper_mark_eV": -1.8}}, "shares_within_0.3_eV_of_the_valence_band_top_percent": {"Cr 3d": 57, "O 2p": 37, "Ca 3d": 3, "the rest": 3}, "shares_within_0.3_eV_of_the_conduction_band_bottom_percent": {"Cr 3d": 64, "O 2p": 8, "Ca 3d": 4, "Al 3p": 3, "the rest": 21}, "shares_of_the_highest_filled_state_percent": {"Cr 3d": 57, "O 2p": 38, "Ca 3d": 4, "the rest": 2}, "shares_of_the_lowest_empty_state_percent": {"Cr 3d": 58, "Ca 3d": 5, "O 2p": 4, "Al 3p": 2, "the rest": 31}}, "structure": {"cell": {"a": 14.132, "b": 5.616, "c": 5.336}, "sites": [["Ca", "8c", 0.1078, 0.031, 0], ["Al", "4b", 0.25, 0.578, 0.0391], ["Cr", "4a", 0, 0, 0.4906], ["O", "4b", 0.25, 0.6477, 0.3687], ["O", "8c", 0.0151, 0.7471, 0.243], ["O", "8c", 0.144, 0.0686, 0.474]], "relaxed_in": "r²SCAN+U (U = 1 eV on Cr)", "starting_structure": "a calculated one from the Materials Project"}, "ground_state": {"method": "r²SCAN+U", "program": "our DFT code", "energy_above_hull_meV_per_atom": 2, "magnetic_order": "antiferromagnetic"}, "run_times": {"this_property": ["Our DFT code, r²SCAN+U single point with density of states, 2 runs (18 atoms, 5×5×5 k-mesh, 11×11×11 k-mesh for the density of states, spin-polarised): 2.4 to 4.2 min each on 16 vCPUs.", "Of these, the runs added for the analysis of the shells (methods run: r²SCAN+U) used 67 vCPU-minutes.", "Of these, the runs added for the analysis of the band edges (methods run: r²SCAN+U) used 38 vCPU-minutes.", "A calculation may also rest on runs that weren't added for it."]}}